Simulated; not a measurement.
{"formula": "MgAu6Zn5", "space_group": "Cmmm", "property": "relaxed structure and formation energy", "method": {"name": "r²SCAN", "program": "dft", "known_error": "On alloys and other crystals with few anions or none in our tests, it missed measured formation enthalpies by 0.05 eV per atom and volumes by 1.5% on average. Its competing phases and elements may have used any of our builds. Put on one zero, their energies agreed within 0.13 meV per atom in nine of ten, but about one magnetic run in fifty ended in another state."}, "notes": ["A learned potential took the relaxation's first steps, and DFT finished it. No distortion of lower symmetry was looked for, except any that an order of spins or orbitals brings, so the crystal may be unstable against one.", "The values with spin–orbit coupling rest on a further run, with no atom moved. All the others leave it out.", "The hull is built from a list of measured and predicted phases of these elements, in the same method. Most of those were relaxed by a learned potential and then loosely by DFT, which in a few left the potential's cell as it was.", "In our tests the cohesive energies of 22 transition metals missed by 0.4 eV per atom on average, and a compound carries its elements' errors in proportion.", "The states at the Fermi level are averaged over about 0.1 eV.", "A label such as Au1 counts that element's sites, in the structure's order.", "The formation energy is relative to hcp Mg, fcc Au and hcp Zn."], "values": {"formation_energy_eV_per_atom": -0.289, "energy_above_hull_meV_per_atom": 9, "cohesive_energy_eV_per_atom": 2.76, "band_gap_eV": 0.0, "states_at_fermi_level_per_eV_per_atom": 0.23, "unenhanced_sommerfeld_coefficient_mJ_per_K2_per_mol_of_atoms": 0.53, "density_g_per_cm3": 13.35, "volume_Å3_per_atom": 15.89, "magnetic_order": "none", "formation_energy_with_spin_orbit_eV_per_atom": -0.295, "band_gap_with_spin_orbit_eV": 0.0, "states_at_fermi_level_with_spin_orbit_per_eV_per_atom": 0.23, "dimensions_of_bonding": 3, "is_polar": false, "nearest_neighbours_Å": {"Au–Zn": 2.68, "Mg–Au": 2.77}, "neighbours": {"Mg": "8 Au (4 at 2.77 and 4 at 2.80 Å) and 6 Zn (4 at 3.12 and 2 at 3.19 Å)", "Au1": "6 Zn (2 at 2.68 and 4 at 2.72 Å), 2 Mg at 2.77 Å and 6 Au (1 at 3.10, 4 at 3.20 and 1 at 3.28 Å)", "Au2": "7 Zn at 2.72 to 2.79 Å, 1 Mg at 2.80 Å and 6 Au at 3.07 to 3.21 Å", "Zn1": "8 Au (4 at 2.72 and 4 at 2.79 Å), 4 Zn at 3.13 Å and 2 Mg at 3.19 Å", "Zn2": "8 Au (2 at 2.72, 2 at 2.74 and 4 at 2.75 Å), 2 Mg at 3.12 Å and 4 Zn (2 at 3.19 and 2 at 3.24 Å)", "Zn3": "8 Au (2 at 2.68, 2 at 2.72 and 4 at 2.74 Å) and 6 Zn (2 at 3.13, 2 at 3.19 and 2 at 3.22 Å)"}, "lowest_mixture_of_other_formulas": [{"formula": "AuZn", "space_group": "P2_13", "share_of_atoms": 0.667, "formation_energy_eV_per_atom": -0.232, "structure_is_by_analogy": true}, {"formula": "MgAu2Zn", "space_group": "P6_3/mmc", "share_of_atoms": 0.333, "formation_energy_eV_per_atom": -0.431, "structure_is_from": "OQMD"}], "energy_above_that_mixture_meV_per_atom": 9}, "structure": {"cell": {"a": 4.467, "b": 13.381, "c": 6.38}, "sites": [["Mg", "2a", 0, 0, 0], ["Au", "4l", 0, 0.5, 0.2568], ["Au", "8n", 0, 0.1713, 0.2516], ["Zn", "2d", 0, 0, 0.5], ["Zn", "4i", 0, 0.3375, 0], ["Zn", "4j", 0, 0.3364, 0.5]], "relaxed_in": "r²SCAN", "before_relaxation": {"source": "a calculated one from the Alexandria database", "space_group": "C2/m", "cell": {"a": 4.509, "b": 13.52, "c": 6.488, "beta": 90.79}, "sites": [["Mg", "2a", 0, 0, 0], ["Au", "4i", 0.4984, 0, 0.7442], ["Au", "8j", 0.0007, 0.1707, 0.2513], ["Zn", "2c", 0, 0, 0.5], ["Zn", "4g", 0, 0.3373, 0], ["Zn", "4h", 0, 0.3359, 0.5]]}}, "notes_on_the_results": {"notes": ["The crystal's relaxation began in space group C2/m with 12 atoms in the primitive cell, and ended within 0.03 Å of the higher symmetry of space group Cmmm.", "The AuZn in the mixture lies 10 meV per atom below a measured form, which is in space group Pm-3m (COD 1510322).", "Another structure of this formula, one from Alexandria in space group Immm, is level with the crystal, and has nearly the same volume.", "No lower state came from starting with parallel spins."]}, "run_times": {"relaxation_and_ground_state": ["The learned potential PET-MAD, first guess at the structure, which DFT may not use (12 atoms): 10 s on 4 vCPUs (AMD EPYC).", "r²SCAN single point, 4 runs (12 atoms): from 15 s (162 k-points, light settings) to 31 s (162 k-points, spin-polarised, light settings) on 4 vCPUs (Intel Xeon), summing to 98 s.", "r²SCAN single point (12 atoms, 480 k-points): 8 s on 16 vCPUs (AMD EPYC).", "r²SCAN relaxation, 3 runs (12 atoms): from 6 s (192 k-points, 2 steps) to 31 s (480 k-points, 12 steps) on 16 vCPUs, summing to 65 s.", "r²SCAN single point with band energies (12 atoms, 216 k-points, bands at 214 k-points): 14 s on 16 vCPUs (Intel Xeon).", "r²SCAN single point with density of states (12 atoms, 135 k-points, 1,080-point k-mesh for the density of states): 8 s on 16 vCPUs (Intel Xeon).", "r²SCAN+SOC single point with density of states (12 atoms, 135 k-points, 1,080-point k-mesh for the density of states): 60 s on 16 vCPUs (Intel Xeon).", "Together these used 49 vCPU-minutes."]}}